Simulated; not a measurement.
{"subject": "GaAlAs₂ with Zn on 3.12% of the Ga sites (3.4×10²⁰ cm⁻³)", "series": ["Dopants on 3.12% of the Ga sites of GaAlAs₂ (3.4×10²⁰ cm⁻³)", "Zn on Ga in GaAlAs₂"], "host": {"name": "GaAlAs₂", "space_group": "P-4m2", "conventional_vectors_ang": {"a": [0.0, -4.014, 0.0], "b": [4.014, 0.0, 0.0], "c": [0.0, 0.0, 5.669]}, "about": "Its lattice was relaxed beforehand in our DFT code, with r²SCAN. It's an ordered model of an alloy whose real crystals are usually disordered.", "conduction_edge_at": "R", "valence_edge_at": "Γ"}, "cell": {"about": "One neutral dopant in a periodic cell with the undoped lattice, so the dopants form an ordered array, all of them substitutional, with no pairs, clusters or compensating defects. It doesn't show whether so much can be dissolved, or how much of it would be active in a real sample. In particular, one neutral dopant can't form a negative DX centre by taking another's electron.", "formula": "Ga31Al32As64Zn", "nearest_dopants_apart_ang": 16.0, "vectors_ang": [[8.028, 8.028, 11.338], [8.028, -8.028, -11.338], [-8.028, 8.028, -11.338]]}, "structure": {"method": "r²SCAN in VASP 6.6.1 (our patched build), on a k-mesh of 3×3×3, through Γ, with our own optimiser. PBEsol first relaxed 6 starts with no symmetry in a cell of 64 atoms: the dopant on its site, with its neighbours moved out or in, with a bond broken in either of two ways, and shaken. r²SCAN then relaxed the lowest few there, each with the symmetry that it nearly had, and the best once more with no symmetry and a bond stretched. The lowest, and up to three others that might be lower at this concentration, were then relaxed in this cell. A form with less symmetry is taken only if it's lower by about 0.03 eV. In r²SCAN, a dopant whose valence differs from the replaced atom's began with a moment, and unless one is given lost it, or was lower without it. A hybrid's own relaxation, which wasn't run, might trap a carrier that this leaves free.", "site": "Ga site, beside 4 As", "point_group": "-42m", "keeps_the_site's_symmetry": true, "dopant's_move_ang": 0.0, "bonds_ang": ["As 2.446", "As 2.446", "As 2.446", "As 2.446"], "the_replaced_atom's_bonds_ang": ["As 2.460", "As 2.460", "As 2.460", "As 2.460"], "atoms_near_the_dopant_ang": ["Zn 0.000 0.000 0.000", "As 0.000 1.994 1.417", "As 1.994 0.000 -1.417", "As -1.994 0.000 -1.417", "As 0.000 -1.994 1.417", "Ga 0.000 3.992 0.025", "Ga 3.992 0.000 -0.025", "Ga 0.000 -3.992 0.025", "Ga -3.992 0.000 -0.025", "Al 1.984 2.014 2.822", "Al 2.014 1.984 -2.822", "Al -2.014 -1.984 -2.822", "Al -1.984 -2.014 2.822", "Al -2.014 1.984 -2.822", "Al 1.984 -2.014 2.822", "Al 2.014 -1.984 -2.822", "Al -1.984 2.014 2.822"]}, "lattice_strain": {"method": "r²SCAN in VASP 6.6.1 (our patched build): the doped cell's stress, less the undoped cell's and corrected for the plane waves' cutoff and the forces left on its atoms, over the host's stiffness. This is the strain that would free the cell, to first order, averaged over the dopant's orientations. It includes the free carriers' own effect. The bands below are at the undoped lattice, and the gap's further change is the undoped host's under this strain, in r²SCAN.", "known_error": "Against measured lattices, for 17 dopants in Si, Ge, diamond, GaAs, GaSb and two oxides, the median error in the strain over the dopants' density was 0.25 Å³, or 9%, with every sign right, which passed our check. In those oxides, Nb's in SrTiO₃ was 1% too large, and Sn's in In₂O₃ 37% too small. It has no layered host.", "mean_linear_strain_percent": -0.009, "by_axis_percent": {"across c": -0.019, "along c": 0.012}, "linear_strain_over_the_dopants'_density_ang3": -0.26, "gap's_further_change_eV": 0.0}, "bands": {"method": "Each method is a self-consistent run in VASP 6.6.1 (our patched build) on the structure above, with a Gaussian smearing of 0.08 eV and no spin–orbit coupling. Our own script unfolds its orbitals by projecting them on the host's Bloch states. A doped cell's band edge is where most of the weight of the host's edge state has gone, so the dopant's own states may lie in the gap beyond it. Where the dopant splits degenerate states, an edge or valley is the mean of those that fold onto one k-point of the cell. Changes are from the same cell with no dopant, and an edge's own shift is against the mean potential at the cores of the host's atoms beyond the dopant's neighbours. A share on an atom is that of the weight within all the atoms' spheres. Carriers count as free where over half of their orbital (or 35%, if that gives a whole number of them) lies on the host's few states nearest the edge, or nearly all on its nearest dozen, and the edge itself holds some. Two filled orbitals that share one such state evenly count as one. The plane waves reach 430 eV, with the PAW files Al_GW, As_GW, Ga_d_GW and Zn_GW. The undoped host's Fermi surface for that many carriers comes from fine k-meshes of its primitive cell, in the same method, at 0 K, and gives the rigid bands' values. The unfolded band's shift and slope at 4 pairs of k-points then give the values with the dopant, and those with the same carriers in a uniform background in its place. Those points lie away from the array's Bragg planes, on HSE06's surface for the nearest of 0.5, 1, 2 or 3 carriers in the cell. An ordered array also slows an orbital just by mixing in the host's states that it folds nearby, as a random alloy wouldn't. So the slope is divided by that which the same mixture of up to 14 of the nearest would have in the rigid bands. The Fermi level and the edges keep the array's repulsion between those states, except among nearly level ones, whose mean is taken. The optical mass is ne²/ε₀ωp², with ωp unscreened, so a measured plasma edge lies lower by about √ε∞. It has no enhancement by phonons. None of these functionals has the carriers' dynamical screening, which narrows a real doped crystal's gap, and only the hybrid has part of their exchange. The absorption edge is the lowest vertical transition that the carriers don't block, whether or not it's allowed, with no excitons or band tails. The band that holds no carriers is taken to shift as its edge does. The array folds host states near the valence edge onto each other, and the dopant's self-consistent potential mixes them. The scattering potential is the root-mean-square matrix element between those that first become nearly level, about 0.17 eV from the edge and 0.48 Å⁻¹ apart, times the cell's volume. Where a second band is nearly level at the same wavevector, the mean includes the element with it too, which may be zero by symmetry. In the Born approximation the rate of scattering between them goes as its square. It isn't a mobility, and says nothing of scattering between other states. It's left out where the dopant mixes them strongly with further levels.", "known_error": "The masses missed our check against measured plasma energies: for 10 pairs of host and dopant, HSE06's median error was 32%, and the meta-GGAs' 19 to 34%. In HSE06, Mo in In₂O₃ got no mass, and counts as a miss. P in Ge was within 1%, Sn in In₂O₃ about 10% too light, C in GaAs 45% too heavy, and Nb in SrTiO₃ 65% too light. Two labs' masses for Al in ZnO themselves differ by a factor of 1.8. The rise of the absorption edge, or of the Fermi level over the valence edge, missed our check: for 10 donors in oxides and GaN, HSE06's was always above the measured one, by a median of 0.24 eV, or 82%, and the meta-GGAs' by 0.23 to 0.29 eV. It had the right order in 39 of the 41 pairs of one lab's samples that differ by over 0.05 eV. The gap's narrowing by carriers missed our check: for Si in β-Ga₂O₃ and Zn in GaAs, HSE06 gave only about 12% of that inferred from measurements, and the meta-GGAs about 5%. In our tests on F in ZnO and Al in Si, a cutoff of 620 eV with finer grids moved the meta-GGAs' change of gap, Fermi level and mass by at most 1%. For Al in 54 atoms of Si, a finer k-mesh moved HSE06's by 3%, 1% and under 1%. The array's shape matters. For 147 dopants in two shapes of cell, scaled to one concentration, r²SCAN's change of gap differed by a median of 0.012 eV (28% of it), and for one in ten by over 0.04 eV, or more than its own size. Between two shapes of cell, for 120 donors and acceptors in r²SCAN, the dopant's effect on the Fermi level differed by a median of 0.006 eV (2% of its depth), and for one in ten by over 0.04 eV (9%). Its effect on the mass differed by under 4% of the mass for nine in ten.", "r²SCAN, a meta-GGA": {"k_mesh": "3×3×3, through Γ", "spin": "It was run without spin.", "outcome": "Each dopant gives 1 free hole to the host's valence band, or 3.4×10²⁰ cm⁻³.", "undoped_gap_eV": 1.448, "gap_change_eV": -0.015, "conduction_edge": {"shift_eV": 0.039, "weight_kept_percent": 98, "on_the_dopant_percent": 0.2, "split_between": [{"shift_eV": 0.03, "weight_percent": 89}, {"shift_eV": 0.127, "weight_percent": 9}]}, "valence_edge": {"shift_eV": 0.054, "weight_kept_percent": 95, "on_the_dopant_percent": 1.7}, "next_valleys": [{"band": "conduction", "at": "Γ", "from_the_edge_when_undoped_eV": 0.074, "change_eV": -0.002}, {"band": "conduction", "at": "0.94 of the way from Γ to M", "from_the_edge_when_undoped_eV": 0.304, "change_eV": -0.007}], "free_holes": {"with_the_dopant": {"fermi_level_below_the_valence_edge_eV": 0.118, "fermi_level_below_the_conduction_edge_eV": 1.551, "optical_mass_in_electron_masses": 0.475, "unscreened_plasma_energy_eV": 0.997}, "undoped_in_a_uniform_background": {"gap_change_eV": 0.007, "fermi_level_below_the_valence_edge_eV": 0.121, "absorption_edge's_rise_eV": 0.165, "optical_mass_in_electron_masses": 0.461, "unscreened_plasma_energy_eV": 1.01}, "undoped_with_rigid_bands": {"fermi_level_below_the_valence_edge_eV": 0.122, "absorption_edge's_rise_eV": 0.161, "optical_mass_in_electron_masses": 0.46, "optical_mass_by_axis": {"across c": 0.461, "along c": 0.458}, "unscreened_plasma_energy_eV": 1.01, "states_at_the_fermi_level_per_eV_cm3": 4.7e+21}, "rigid_bands'_change_with_spin_orbit_coupling": {"fermi_level's_depth_eV": 0.074, "optical_mass_percent": 24}}, "band_at_the_fermi_surface": {"slope_over_the_undoped_band's": 0.97, "at_each_pair_of_k_points": [0.97, 0.97, 0.97, 0.97], "with_only_the_seven_nearest_put_down_to_the_array": 0.97, "with_the_array's_own_slowing": 0.93, "weight_kept_percent": 93, "on_the_dopant_percent": 2.0, "mostly_in_its_shell": "p", "on_the_replaced_atom_when_undoped_percent": 0.4}, "scattering_potential_for_holes_eV_ang3": 47.0, "notes": ["It's given no absorption edge with the dopant, since the conduction band wasn't followed at that transition's k-point."]}, "TASK, a meta-GGA made for band gaps": {"k_mesh": "3×3×3, through Γ", "spin": "It was run without spin.", "outcome": "Each dopant gives 1 free hole to the host's valence band, or 3.4×10²⁰ cm⁻³.", "undoped_gap_eV": 1.992, "gap_change_eV": -0.018, "conduction_edge": {"shift_eV": 0.048, "weight_kept_percent": 98, "on_the_dopant_percent": 0.3}, "valence_edge": {"shift_eV": 0.065, "weight_kept_percent": 95, "on_the_dopant_percent": 1.9}, "next_valleys": [{"band": "conduction", "at": "Γ", "from_the_edge_when_undoped_eV": 0.161, "change_eV": -0.003}, {"band": "conduction", "at": "0.94 of the way from Γ to M", "from_the_edge_when_undoped_eV": 0.354, "change_eV": -0.009}], "free_holes": {"with_the_dopant": {"fermi_level_below_the_valence_edge_eV": 0.121, "fermi_level_below_the_conduction_edge_eV": 2.096, "optical_mass_in_electron_masses": 0.474, "unscreened_plasma_energy_eV": 0.997}, "undoped_in_a_uniform_background": {"gap_change_eV": 0.007, "fermi_level_below_the_valence_edge_eV": 0.126, "optical_mass_in_electron_masses": 0.458, "unscreened_plasma_energy_eV": 1.02}, "undoped_with_rigid_bands": {"fermi_level_below_the_valence_edge_eV": 0.126, "optical_mass_in_electron_masses": 0.457, "optical_mass_by_axis": {"across c": 0.459, "along c": 0.453}, "unscreened_plasma_energy_eV": 1.02, "states_at_the_fermi_level_per_eV_cm3": 4.5e+21}}, "band_at_the_fermi_surface": {"slope_over_the_undoped_band's": 0.96, "at_each_pair_of_k_points": [0.96, 0.96, 0.96, 0.96], "with_only_the_seven_nearest_put_down_to_the_array": 0.96, "with_the_array's_own_slowing": 0.92, "weight_kept_percent": 92, "on_the_dopant_percent": 2.2, "mostly_in_its_shell": "p", "on_the_replaced_atom_when_undoped_percent": 0.4}, "scattering_potential_for_holes_eV_ang3": 49.0}, "LAK, a meta-GGA made for gaps and bonding": {"k_mesh": "3×3×3, through Γ", "spin": "It was run without spin.", "outcome": "Each dopant gives 1 free hole to the host's valence band, or 3.4×10²⁰ cm⁻³.", "undoped_gap_eV": 1.812, "gap_change_eV": -0.023, "conduction_edge": {"shift_eV": 0.038, "weight_kept_percent": 97, "on_the_dopant_percent": 0.3}, "valence_edge": {"shift_eV": 0.061, "weight_kept_percent": 94, "on_the_dopant_percent": 2.1}, "next_valleys": [{"band": "conduction", "at": "Γ", "from_the_edge_when_undoped_eV": 0.144, "change_eV": -0.002}, {"band": "conduction", "at": "0.94 of the way from Γ to M", "from_the_edge_when_undoped_eV": 0.248, "change_eV": -0.005}], "free_holes": {"with_the_dopant": {"fermi_level_below_the_valence_edge_eV": 0.116, "fermi_level_below_the_conduction_edge_eV": 1.905, "optical_mass_in_electron_masses": 0.495, "unscreened_plasma_energy_eV": 0.976}, "undoped_in_a_uniform_background": {"gap_change_eV": 0.004, "fermi_level_below_the_valence_edge_eV": 0.12, "absorption_edge's_rise_eV": 0.139, "optical_mass_in_electron_masses": 0.477, "unscreened_plasma_energy_eV": 0.995}, "undoped_with_rigid_bands": {"fermi_level_below_the_valence_edge_eV": 0.12, "absorption_edge's_rise_eV": 0.136, "optical_mass_in_electron_masses": 0.476, "optical_mass_by_axis": {"across c": 0.476, "along c": 0.475}, "unscreened_plasma_energy_eV": 0.996, "states_at_the_fermi_level_per_eV_cm3": 4.6e+21}}, "band_at_the_fermi_surface": {"slope_over_the_undoped_band's": 0.96, "at_each_pair_of_k_points": [0.97, 0.96, 0.96, 0.96], "with_only_the_seven_nearest_put_down_to_the_array": 0.96, "with_the_array's_own_slowing": 0.91, "weight_kept_percent": 91, "on_the_dopant_percent": 2.4, "mostly_in_its_shell": "p", "on_the_replaced_atom_when_undoped_percent": 0.5}, "scattering_potential_for_holes_eV_ang3": 49.0, "notes": ["It's given no absorption edge with the dopant, since the conduction band wasn't followed at that transition's k-point."]}, "no_result": {"HSE06": "It wasn't run in this cell."}, "agreement": "The methods agree on the number of free carriers. At the undoped lattice the gap narrows in r²SCAN, TASK and LAK. Against the rigid bands', the optical mass changes by no more than 8% in r²SCAN, TASK and LAK."}, "run_times": ["PBEsol relaxation of a doped cell in VASP, 6 runs (64 atoms): 204 to 387 s each on 8 vCPUs (AMD EPYC, Intel Xeon).", "r²SCAN relaxation of a doped cell in VASP, 3 runs (64 to 128 atoms): 1,867 to 6,466 s each on 32 vCPUs (AMD EPYC, Intel Xeon).", "r²SCAN bands of the doped cell in VASP (128 atoms): 4,009 s on 32 vCPUs (Intel Xeon).", "r²SCAN bands of the undoped cell in VASP (128 atoms): 3,689 s on 32 vCPUs (AMD EPYC).", "r²SCAN bands of the undoped cell with carriers in a uniform background in VASP (128 atoms): 3,928 s on 32 vCPUs (AMD EPYC).", "TASK bands of the doped cell in VASP (128 atoms): 3,455 s on 32 vCPUs (Intel Xeon).", "TASK bands of the undoped cell in VASP (128 atoms): 3,321 s on 32 vCPUs (AMD EPYC).", "TASK bands of the undoped cell with carriers in a uniform background in VASP (128 atoms): 4,847 s on 32 vCPUs (AMD EPYC).", "LAK bands of the doped cell in VASP (128 atoms): 3,127 s on 32 vCPUs (AMD EPYC).", "LAK bands of the undoped cell in VASP (128 atoms): 3,050 s on 32 vCPUs (Intel Xeon).", "LAK bands of the undoped cell with carriers in a uniform background in VASP (128 atoms): 3,366 s on 32 vCPUs (AMD EPYC).", "r²SCAN stress of the doped cell in VASP (128 atoms): 4,606 s on 32 vCPUs (Intel Xeon).", "r²SCAN stress of the undoped cell in VASP (128 atoms): 5,130 s on 32 vCPUs (AMD EPYC)."]}